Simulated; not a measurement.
{"formula": "PbFe2I8", "space_group": "C2/m", "property": "refractive index and optical absorption", "method": {"name": "r²SCAN+U+rVV10 by independent particles, moved to HSE06's gap, without excitons, local fields, phonons or spin–orbit coupling", "program": "dft", "known_error": "We have no test on magnets, and in our tests on 54 other crystals with direct gaps over 1.2 eV, it missed the refractive index measured below the gap by 3% on average."}, "notes": ["Spin–orbit coupling, which is left out, narrows the band gap by an estimated 0.14 eV, and may move the onsets by as much.", "The onsets share the error of HSE06's gap. In our tests on 44 magnetic insulators of 3d metals, HSE06 missed the measured gap, mostly an edge of absorption, by 0.7 eV on average, and was usually too wide.", "The remaining notes are on the crystal's structure and ground state.", "In our tests on five chlorides and bromides, the gap in r²SCAN with a U was up to 1.5 eV too narrow.", "With spin–orbit coupling a gap in r²SCAN+U+rVV10 is usually too narrow, so it needn't be nearer the real one than the gap without.", "r²SCAN+U+rVV10 can choose the wrong magnetic order, or give one to a crystal that really has none."], "caution": "Some of these results are doubtful; see the notes after them.", "values": {"refractive_index_at_long_wavelengths": 2.28, "electronic_permittivity": 5.22, "refractive_index_at_589_nm": 2.81, "refractive_index_at_589_nm_by_polarisation": {"along b": 2.51, "at 35° from c": 2.8, "at 40° from a": 3.1}, "birefringence_at_long_wavelengths": 0.188, "birefringence_at_589_nm": 0.594, "abbe_number": null, "onset_of_direct_absorption_at_1_per_μm_eV": 2.11, "onset_above_band_gap_eV": 0.08, "onset_of_direct_absorption_at_10_per_μm_eV": 2.35, "direct_absorption_at_589_nm_per_μm": 1.0, "efficiency_of_an_ideal_solar_cell_0.5_μm_thick_by_direct_absorption_percent": 19.5}, "structure": {"cell": {"a": 15.198, "b": 8.535, "c": 7.092, "beta": 94.62}, "sites": [["Pb", "2a", 0, 0, 0], ["Fe", "4i", 0.1778, 0, 0.6277], ["I", "4i", 0.1817, 0, 0.2658], ["I", "4i", 0.3356, 0, 0.7635], ["I", "8j", 0.0925, 0.2435, 0.7341]], "relaxed_in": "r²SCAN+U+rVV10 (U = 2.5 eV on Fe)", "starting_structure": "a calculated one from the Alexandria database"}, "ground_state": {"method": "r²SCAN+U+rVV10", "program": "dft", "energy_above_hull_meV_per_atom": 80, "magnetic_order": "antiferromagnetic"}, "notes_on_the_results": {"notes": ["Every transition is moved up by 0.68 eV, which makes the least direct gap 2.07 eV, as in HSE06. The band gap in HSE06 is 2.02 eV, and without phonons nothing is absorbed between the two.", "The transition across r²SCAN+U+rVV10's least direct gap is weak: its Kane energy 2|p|²/m is 0.02 eV, as a mean over polarisations. The first transition at that point whose mean Kane energy is 1 eV or more lies 2.58 eV higher.", "Some polarisation reaches 1 per μm at 2.09 eV, and at 2.18 eV all of them do, a spread of 0.09 eV. The first polarisation lies perpendicular to the bc plane and the last along b, 90° apart.", "Up to 9 eV, the mean ε₂, smoothed by 0.1 eV, has peaks of 5.1 at 2.6 eV and 5.9 at 5.1 eV.", "Light of 589 nm lies above the direct gap, so the index there is the real part of a complex one, which we haven't tested and which can change fast with the wavelength. The mean index rises by 0.0985 from 656 to 486 nm, for an Abbe number of 18.5, which doesn't count, since the crystal absorbs at or near those wavelengths.", "Sunlight (AM1.5G) offers 14.1 mA/cm² above the band gap of 2.02 eV, of which a film 500 nm thick on a mirror, with no reflection at its front, absorbs 12.4. With only the radiative loss of a perfect absorber with that gap, a film's efficiency would be 19.5%.", "In a magnet one shift for all transitions is crude, and those within an ion's own shell, which colour many such crystals, are missing. Local fields would lower the index and the absorption most for light polarised perpendicular to its chains. If p, d or f levels of Pb and I form a band edge, spin–orbit coupling mixes them, which can brighten a weak or forbidden transition, though not one that parity forbids, and can shrink the spread between polarisations.", "The remaining notes are on the crystal's structure and ground state.", "The crystal's relaxation moved far from the starting structure.", "The ground state's band edges weren't searched for again with spin–orbit coupling, so its gap with that may be too wide."]}, "run_times": {"this_property": ["HSE06 single point with band energies (22 atoms, 8 k-points, bands at 6 k-points, spin-polarised): 70 s on 32 vCPUs (Intel Xeon).", "r²SCAN+U+rVV10 single point with independent-particle optics (22 atoms, 48 k-points, 24-point k-mesh for the optics, 354 bands, k·p interpolation between the k-points, spin-polarised): 3.1 min on 16 vCPUs (AMD EPYC).", "r²SCAN+U+rVV10 single point with independent-particle optics (22 atoms, 48 k-points, 1 k-point for the optics, 60 empty bands, spin-polarised): 3.1 min on 16 vCPUs (AMD EPYC).", "Together these used 2.3 vCPU-hours."]}}